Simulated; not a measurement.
{"formula": "BiCuSe2", "space_group": "Pnma", "property": "orbital make-up of the electronic states", "method": {"name": "r²SCAN+rVV10, with Löwdin's projections of the states", "program": "our DFT code", "known_error": "In our tests on 61 crystals, our DFT code and VASP agreed within 0.05 eV on a centre and 1 point on a share nine times in ten, but another choice of orbitals often changes a share by 10 to 60% of itself, and typically moves a centre by 0.1 eV, or by 0.3 for an early metal's d and 0.7 for a metal's p."}, "notes": ["Our DFT code projects the states on free atoms' orbitals, made orthogonal by Löwdin's method, and our own script averages over energy, so counts and shares are approximate.", "A shell's centre is the mean energy of the middle 80% of its filled states, over all its element's atoms, and its marks are the means around their 10% and 90% points. Its count includes its share of the bonds, so a formally empty shell has one too.", "Energies are from the valence-band top, and states are counted down to −12 eV, or −17 for Bi 6s, Bi 6p and Se 4p. A shell may have gaps between its marks, so its centre is a mean and needn't be a level. Weight in a distant band can pull a mark far out, and the centre too.", "The shares of the highest filled and the lowest empty state are means over any states that are degenerate with them. Those within 0.3 eV can differ, since a flatter band nearby can outweigh that state.", "The rest of the states lies in shells that aren't named, such as most elements' outer s, or in no orbital, as between the atoms. Most metals' empty p shells aren't projected on, so their neighbours' counts and shares take in part of that weight.", "These states are calculated without spin–orbit coupling, which would split Bi 6p and Se 4p, and could mix or swap the make-up of the band edges.", "The remaining notes are on the crystal's structure and ground state.", "The ground state's band edges weren't searched for again with spin–orbit coupling, so its gap with that may be too wide. The ground state's two gaps alone don't show whether spin–orbit coupling has inverted the bands.", "r²SCAN+rVV10 puts Cu's and Ag's filled d levels too high, so such a compound's gap is typically 0.6 to 1.1 eV too narrow, and can close.", "With spin–orbit coupling a gap in r²SCAN+rVV10 is usually too narrow, unless the bands are inverted, so it needn't be nearer the real one than the gap without."], "caution": "The crystal's structure or ground state is in some doubt; see the notes after the results.", "values": {"filled_shells": {"Bi 6s": {"electrons_per_atom": 1.9, "centre_eV": -11.07, "lower_mark_eV": -14.4, "upper_mark_eV": -5.4}, "Bi 6p": {"electrons_per_atom": 2.5, "centre_eV": null, "lower_mark_eV": null, "upper_mark_eV": -1.3}, "Cu 3d": {"electrons_per_atom": 9.7, "centre_eV": -2.05, "lower_mark_eV": -3.7, "upper_mark_eV": -0.9}, "Se 4p": {"electrons_per_atom": 4.6, "centre_eV": -3.39, "lower_mark_eV": -5.6, "upper_mark_eV": -0.8}}, "shares_within_0.3_eV_of_the_valence_band_top_percent": {"Se 4p": 52, "Cu 3d": 39, "Bi 6p": 3, "Bi 6s": 2, "the rest": 4}, "shares_within_0.3_eV_of_the_conduction_band_bottom_percent": {"Bi 6p": 42, "Se 4p": 34, "Cu 3d": 8, "Bi 6s": 4, "the rest": 12}, "shares_of_the_highest_filled_state_percent": {"Se 4p": 53, "Cu 3d": 37, "Bi 6p": 3, "Bi 6s": 2, "the rest": 4}, "shares_of_the_lowest_empty_state_percent": {"Bi 6p": 49, "Se 4p": 27, "Cu 3d": 7, "Bi 6s": 3, "the rest": 14}}, "structure": {"cell": {"a": 6.484, "b": 4.082, "c": 14.851}, "sites": [["Bi", "4c", 0.2299, 0.25, 0.0572], ["Cu", "4c", 0.2485, 0.25, 0.8289], ["Se", "4c", 0.1347, 0.25, 0.4002], ["Se", "4c", 0.3812, 0.25, 0.6774]], "relaxed_in": "r²SCAN+rVV10", "starting_structure": "a calculated one from the Open Quantum Materials Database"}, "ground_state": {"method": "r²SCAN+rVV10", "program": "our DFT code", "energy_above_hull_meV_per_atom": 26, "magnetic_order": "none"}, "notes_on_the_results": {"notes": ["Part of Bi 6p lies far down, among the s bands, which pull its lower mark down to −10.5 eV, and can pull its centre too, which comes out at −4.14 eV, so neither is given as a value.", "The remaining notes are on the crystal's structure and ground state.", "Learned potentials relaxed some other structures of this formula and put them higher, and DFT didn't calculate them, so one may still be lower."]}, "run_times": {"this_property": ["Our DFT code, r²SCAN+rVV10 single point with density of states (16 atoms, 105 k-points, 504-point k-mesh for the density of states): 52 s on 16 vCPUs (AMD EPYC)."]}}